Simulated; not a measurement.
{"formula": "HfMnIr2", "space_group": "P4/mmm", "property": "magnetic ground state among collinear orders", "method": {"name": "r²SCAN", "program": "dft", "known_error": "On metals of V to Ni other than oxides and halides in our tests, it told rightly whether a magnet has a net moment or is an antiferromagnet in 82 of 96, made strong magnets' net moments 14% too large on average, and gave moments to 13 of 22 that have no magnetic order. Its competing phases and elements may have used any of our builds. Put on one zero, their energies agreed within 0.13 meV per atom in nine of ten, but about one magnetic run in fifty ended in another state."}, "notes": ["The moments are spins alone, and a site's is that within a sphere whose radius is about 0.4 of its atom's shortest bond.", "The values with spin–orbit coupling rest on a further run, with no atom moved and the spins started along c. All the others leave it out.", "Plain r²SCAN's moments in the antiferromagnetic metals that we tested were about right where the measured ones are large, but 1 to 2 μB too high where those are about 2 μB or less. Plain r²SCAN also gives moments, small or large, to many metals that have no magnetic order."], "caution": "Some of these results are doubtful; see the notes after them.", "values": {"magnetic_order": "antiferromagnetic", "kind_of_order_is_decided_in_this_method": true, "net_moment_μB_per_formula_unit": 0.0, "site_moments_μB": {"Mn": [3.87, -3.87], "Ir": [0.16, -0.16, 0.0]}, "with_spin_orbit": {"sizes_of_spin_moments_μB": {"Mn": 3.88, "Ir": {"from": 0.0, "to": 0.19}}}, "without_it_on_the_same_k_points": {"sizes_of_spin_moments_μB": {"Mn": 3.89, "Ir": {"from": 0.0, "to": 0.2}}}, "list_of_orders": [{"order": "the ground state's order (spins opposed in none of the Mn–Mn pairs at 3.57 Å and half at 4.18 Å)", "energy_meV_per_magnetic_atom": -145}, {"order": "spins opposed in none of the Mn–Mn pairs at 3.57 Å and all at 4.18 Å", "energy_meV_per_magnetic_atom": -96}, {"order": "spins opposed in all of the Mn–Mn pairs at 3.57 Å and half at 4.18 Å", "energy_meV_per_magnetic_atom": -16.8}, {"order": "parallel spins", "energy_meV_per_magnetic_atom": 0}]}, "structure": {"cell": {"a": 4.178, "c": 3.57}, "sites": [["Hf", "1a", 0, 0, 0], ["Mn", "1c", 0.5, 0.5, 0], ["Ir", "2e", 0, 0.5, 0.5]], "relaxed_in": "r²SCAN", "starting_structure": "a calculated one from the Open Quantum Materials Database"}, "ground_state": {"method": "r²SCAN", "program": "dft", "energy_above_hull_meV_per_atom": 0}, "notes_on_the_results": {"notes": ["By their coarse meshes of k-points, the list's energies can be several meV off.", "Spins are parallel out to 3.57 Å, and opposed in half of the Mn–Mn pairs at 4.18 Å and in half at 5.50 Å. The spins form alternating (100) layers, 4.2 Å apart.", "This is the lowest state found from 17 collinear starts. The list's distances and energies, per Mn, are from rougher runs with fewer k-points, on one structure close to the final one. With the two compared states relaxed and with the full k-points, this state lies 113 meV per Mn below parallel spins. The list leaves out further states, from +37 up."]}}